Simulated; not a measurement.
{"formula": "C18H48GeSi4", "space_group": "R3", "property": "relaxed structure and formation energy", "method": {"name": "r²SCAN+rVV10", "program": "dft", "known_error": "On molecular and organic crystals with hydrogen in our tests, none with a Hubbard U, it put 14 formation energies 0.1 eV per atom below their measured enthalpies, and made volumes 5% too small, on average. Its competing phases and elements may have used any of our builds. Put on one zero, their energies agreed within 0.13 meV per atom in nine of ten, but about one magnetic run in fifty ended in another state."}, "notes": ["The hull is built from a list of measured and predicted phases of these elements, in the same method. Most of those were relaxed by a learned potential and then loosely by DFT, which in a few left the potential's cell as it was.", "The formation energy leaves out zero-point energy, which matters with so much hydrogen.", "The cohesive energy is relative to free atoms, and not to free molecules.", "An organic compound can lie far above the hull and still keep, since its bonds change only over high barriers.", "The groups are judged by their atoms' distances, and leave out bonds to metals.", "A label such as Si1 counts that element's sites, in the structure's order.", "Our list of phases has no other structure of this formula, so none was compared.", "In a crystal of molecules, the gap in r²SCAN+rVV10 was typically 35 to 45% narrower than by G₀W₀ in our tests."], "structure": {"cell": {"a": 14.268, "c": 10.678}, "sites": [["Ge", "3a", 0, 0, -0.0027], ["Si", "3a", 0, 0, 0.2229], ["Si", "9b", 0.0598, 0.8864, 0.3083], ["C", "9b", 0.0229, 0.1422, 0.9378], ["C", "9b", 0.0281, 0.8661, 0.4805], ["C", "9b", 0.0515, 0.2622, 0.2898], ["C", "9b", 0.055, 0.1662, 0.8002], ["C", "9b", 0.0856, 0.6717, 0.9036], ["C", "9b", 0.1833, 0.4387, 0.6316], ["H", "9b", -0.0062, 0.1051, 0.7386], ["H", "9b", -0.008, 0.4299, 0.999], ["H", "9b", 0.0147, 0.7483, 0.138], ["H", "9b", 0.0088, 0.642, 0.9535], ["H", "9b", 0.0401, 0.2753, 0.1915], ["H", "9b", 0.0385, 0.8681, 0.7794], ["H", "9b", 0.0554, 0.9422, 0.53], ["H", "9b", 0.0689, 0.8261, 0.5223], ["H", "9b", 0.0635, 0.2443, 0.7737], ["H", "9b", 0.0896, 0.2028, 0.9951], ["H", "9b", 0.1057, 0.4118, 1.0028], ["H", "9b", 0.1045, 0.3715, 0.6028], ["H", "9b", 0.1309, 0.7598, 0.9125], ["H", "9b", 0.1854, 0.1267, 0.4972], ["H", "9b", 0.194, 0.4287, 0.7309], ["H", "9b", 0.185, 0.7547, 0.5807]], "relaxed_in": "r²SCAN+rVV10", "before_relaxation": {"source": "a measured one from the Crystallography Open Database", "space_group": "R3", "cell": {"a": 14.513, "c": 10.772}, "sites": [["Ge", "3a", 0, 0, 0], ["Si", "3a", 0, 0, 0.2242], ["Si", "9b", 0.06, 0.8887, 0.3077], ["C", "9b", 0.0227, 0.1429, 0.9395], ["C", "9b", 0.0291, 0.8671, 0.4783], ["C", "9b", 0.0502, 0.2576, 0.2893], ["C", "9b", 0.0554, 0.1639, 0.804], ["C", "9b", 0.0898, 0.6705, 0.9028], ["C", "9b", 0.1834, 0.4426, 0.6329], ["H", "9b", 0.0018, 0.106, 0.7529], ["H", "9b", 0.0057, 0.4364, 0.9925], ["H", "9b", 0.0137, 0.759, 0.1476], ["H", "9b", 0.0208, 0.6439, 0.9438], ["H", "9b", 0.0402, 0.2659, 0.2009], ["H", "9b", 0.0434, 0.8757, 0.7932], ["H", "9b", 0.0592, 0.936, 0.5203], ["H", "9b", 0.0601, 0.8263, 0.5133], ["H", "9b", 0.0614, 0.2314, 0.7784], ["H", "9b", 0.0822, 0.199, 0.9898], ["H", "9b", 0.1087, 0.4233, 0.9982], ["H", "9b", 0.1129, 0.3846, 0.6091], ["H", "9b", 0.1323, 0.7479, 0.9129], ["H", "9b", 0.1725, 0.1243, 0.4902], ["H", "9b", 0.1946, 0.4377, 0.7218], ["H", "9b", 0.199, 0.7619, 0.5854]]}}, "values": {"formation_energy_eV_per_atom": -0.183, "energy_above_hull_meV_per_atom": 71, "cohesive_energy_eV_per_atom": 4.05, "band_gap_eV": 5.0, "gap_is_direct": false, "least_direct_gap_eV": 5.1, "density_g_per_cm3": 1.19, "volume_Å3_per_atom": 8.84, "magnetic_order": "none", "covalent_groups_of_non_metals_per_formula_unit": {"C9H27Si4": 1, "C3H7": 3}, "dimensions_of_bonding": 0, "is_polar": true, "nearest_neighbours_Å": {"C–H": 1.09, "Si–C": 1.88, "Ge–C": 1.99, "Si–Si": 2.36}, "neighbours": {"Ge": "3 C at 1.99 Å and 1 Si at 2.41 Å [GeC₃, with angles of 110°]", "Si1": "3 Si at 2.36 Å and 1 Ge at 2.41 Å", "Si2": "3 C at 1.88 Å and 1 Si at 2.36 Å [SiC₃, with angles of 106, 107 and 108°]", "C1": "1 H at 1.10 Å, 2 C at 1.53 Å (C–C–C 111°) and 1 Ge at 1.99 Å", "C2, C3 and C5": "3 H at 1.09 to 1.10 Å and 1 Si at 1.88 Å", "C4 and C6": "3 H at 1.09 to 1.10 Å and 1 C at 1.53 Å", "H1, H2, H3, H4, H5, H6, H7, H8, H9, H10, H11, H12, H13, H14, H15 and H16": "1 C at 1.09 to 1.10 Å"}, "lowest_mixture_of_other_formulas": [{"formula": "CH4", "space_group": "I-43m", "share_of_atoms": 0.845, "formation_energy_eV_per_atom": -0.258, "structure_is_from": "the Materials Project"}, {"formula": "SiC", "space_group": "P6_3mc", "share_of_atoms": 0.113, "formation_energy_eV_per_atom": -0.324, "structure_is_from": "the Materials Project"}, {"formula": "C", "share_of_atoms": 0.028}, {"formula": "Ge", "share_of_atoms": 0.014}], "energy_above_that_mixture_meV_per_atom": 71}, "measured": ["Measured at 100 K: a = 14.513 Å and c = 10.772 Å (Hlina et al., Inorganica Chimica Acta, 2014; COD 1542874). The relaxed volume is 4.2% smaller. In the measured cell, the relaxed fractional coordinates put every atom but H within 0.08 Å of its measured place, and every H within 0.20 Å. A measured place of H is often rough, above all where it was found with X-rays, which hardly see H and put it too near the atom that it is bonded to."], "notes_on_the_results": {"notes": ["DFT reaches this structure both by itself and after a learned potential has taken the relaxation's first steps. No distortion of lower symmetry was looked for, except any that an order of spins or orbitals brings, so the crystal may be unstable against one.", "The strongest bonds, judged by their lengths, form separate GeSi₄C₁₈H₄₈ groups, and the shortest contact between those is H–H at 2.34 Å. Between atoms other than H it is C–C at 3.60 Å.", "The formation energy is relative to diamond Ge, diamond Si, graphite and H₂ molecules.", "No moments survive from a start with parallel spins.", "The band gap is indirect, from a point near k = (0, 0, 0.83) to Γ. The least direct gap lies at Γ. Here k is in the reciprocal axes of the conventional cell."]}, "run_times": {"relaxation_and_ground_state": ["The learned potential PET-MAD, first guess at the structure, which DFT may not use (71 atoms): 59 s on 4 vCPUs (AMD EPYC).", "r²SCAN+rVV10 single point, 2 runs (71 atoms, 3×3×3 k-mesh, spin-polarised): 15 to 16 s each on 16 vCPUs (AMD EPYC).", "r²SCAN+rVV10 relaxation, 3 runs (71 atoms): from 24 s (3×3×3 k-mesh, 8 steps) to 28 s (3×3×3 k-mesh, 9 steps) on 16 vCPUs (AMD EPYC), summing to 76 s.", "r²SCAN+rVV10 single point with band energies, 2 runs (71 atoms, 3×3×3 k-mesh): 29 s (bands at 40 k-points) and 29 s (bands at 20 k-points) on 16 vCPUs (AMD EPYC).", "Together these used 48 vCPU-minutes."]}}